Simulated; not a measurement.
{"formula": "BaPr2ZnS5", "space_group": "I4/mcm", "property": "lattice thermal conductivity", "of": {"temperature_K": 300}, "method": {"name": "the phonons' Boltzmann equation with three-phonon, four-phonon and isotope scattering, and wave-like tunnelling between branches, on forces from r²SCAN", "program": "Our DFT code, phono3py 4.13 and FourPhonon 1.3, with our own scripts for the force constants", "known_error": "In our test of r²SCAN near 300 K on 44 crystals that are bonded in three dimensions, it lay typically 13% above single crystals' measured values and 50% above polycrystals', and one in ten was off by a factor of 2."}, "notes": ["The conductivity is a mean over directions, for the perfect lattice as it is at 0 K, whether or not that survives to this temperature.", "The force constants were fitted to the forces in 66 randomly displaced supercells, with Born charges found by perturbation theory in our DFT code with r²SCAN.", "The strongest bonds set the cubic forces' share, which says little of a loosely held atom.", "The carriers' medians are weighted by the heat that each mode carries, and that of the free path needn't be the product of the other two. These medians follow whichever modes still carry the heat, so more scattering can raise them.", "Branches are counted from the lowest at each wavevector.", "The phonons' mesh has 490 wavevectors, and a listed mode's share of the heat is that of all its equivalent wavevectors together. The modes nearest Γ also stand for the longer waves that the mesh misses, so their shares, and those of the lowest frequencies, depend on the mesh.", "Tunnelling between branches is in the conductivity, and is left out of the shares of the heat and of the medians.", "The 4f levels of Pr, which scatter phonons and hold heat in a real crystal, are left out.", "An element's sites are numbered in the order in which the structure lists them.", "Wavevectors q are in the reciprocal axes of the conventional cell.", "Our tests of these vibrations against measurement had no crystal with a partly filled 4f shell in the core.", "The remaining notes are on the crystal's structure and ground state.", "Pr is calculated as trivalent, with its 4f electrons held in the core, so their moment and levels are left out. Its PAW file is pslibrary's, regenerated with an added f projector that was set by agreement with VASP.", "The gap in r²SCAN is typically 20 to 30% too narrow, by our tests."], "values": {"conductivity_W_per_m_K": 1.4, "conductivity_by_axis_W_per_m_K": {"a": 1.4, "b": 1.4, "c": 1.3}, "isotopically_pure_conductivity_W_per_m_K": 1.4, "conductivity_in_100_nm_grains_W_per_m_K": 1.1, "conductivity_by_axis_within_one_100_nm_grain_W_per_m_K": {"a": 1.1, "b": 1.1, "c": 1.0}, "frequency_below_which_heat_is_carried_in_100_nm_grains_cm-1": {"50%": 48, "90%": 150}, "percent_of_heat_by_the_lowest_three_branches_in_100_nm_grains": 62, "lattice_thermal_diffusivity_mm2_per_s": 0.85, "isochoric_heat_capacity_MJ_per_m3_K": 1.62, "heat_carriers": {"median_free_path_nm": 18, "median_speed_km_per_s": 2.4, "median_lifetime_ps": 6.6, "percent_of_heat_capacity_that_carries_half_the_heat": 0.53}, "frequency_below_which_heat_is_carried_cm-1": {"50%": 40, "90%": 133}, "percent_of_heat_by_frequency_cm-1": {"0 to 20": 10, "20 to 40": 40, "40 to 60": 21, "60 to 80": 5, "80 to 100": 7, "100 to 120": 5, "120 to 140": 3, "140 to 160": 3, "160 to 180": 2, "over 180": 5}, "percent_of_heat_by_branch": {"1": 22, "2": 25, "3": 24, "4": 1, "5": 0, "6": 0, "7 to 54": 27}, "modes_that_carry_the_most_heat": [{"branch": 2, "at": "q = (1/7, 0, 0)", "equivalent_wavevectors": 4, "frequency_cm-1": 17, "speed_km_per_s": 2.8, "lifetime_ps": 51, "percent_of_heat": 5.6}, {"branch": 3, "at": "q = (1/7, 0, 0)", "equivalent_wavevectors": 4, "frequency_cm-1": 27, "speed_km_per_s": 4.5, "lifetime_ps": 19, "percent_of_heat": 5.2}, {"branch": 1, "at": "q = (1/7, 0, 1/5)", "equivalent_wavevectors": 8, "frequency_cm-1": 20, "speed_km_per_s": 2.5, "lifetime_ps": 34, "percent_of_heat": 4.9}, {"branch": 3, "at": "q = (0, 0, 1/5)", "equivalent_wavevectors": 2, "frequency_cm-1": 24, "speed_km_per_s": 4.8, "lifetime_ps": 38, "percent_of_heat": 4.6}, {"branch": 3, "at": "q = (1/7, 0, 1/5)", "equivalent_wavevectors": 8, "frequency_cm-1": 36, "speed_km_per_s": 4.3, "lifetime_ps": 9.8, "percent_of_heat": 4.1}, {"branch": 2, "at": "q = (1/7, 0, 1/5)", "equivalent_wavevectors": 8, "frequency_cm-1": 22, "speed_km_per_s": 2.7, "lifetime_ps": 21, "percent_of_heat": 3.5}, {"branch": 3, "at": "q = (1/7, 1/7, 1/5)", "equivalent_wavevectors": 8, "frequency_cm-1": 46, "speed_km_per_s": 4.2, "lifetime_ps": 7.2, "percent_of_heat": 2.5}, {"branch": 3, "at": "q = (1/7, 1/7, 0)", "equivalent_wavevectors": 4, "frequency_cm-1": 40, "speed_km_per_s": 4.3, "lifetime_ps": 11, "percent_of_heat": 2.3}], "heat_capacity_weighted_anharmonic_linewidth_percent_of_frequency": 3.7, "cubic_forces_at_classical_thermal_displacements_percent_of_harmonic": 18, "four_phonon_percent_of_heat_carrying_phonons_scattering": 10, "tunnelling_percent_of_conductivity": 19}, "structure": {"cell": {"a": 7.947, "c": 13.659}, "sites": [["Ba", "4a", 0, 0, 0.25], ["Pr", "8h", 0.1621, 0.6621, 0], ["Zn", "4b", 0, 0.5, 0.25], ["S", "4c", 0, 0, 0], ["S", "16l", 0.1488, 0.6488, 0.3646]], "relaxed_in": "r²SCAN", "starting_structure": "a measured one from the Crystallography Open Database"}, "ground_state": {"method": "r²SCAN", "program": "our DFT code", "energy_above_hull_meV_per_atom": 5, "magnetic_order_without_4f_moments": "none"}, "notes_on_the_results": {"notes": ["The conductivity would be 9% higher without four-phonon scattering, and unchanged in the relaxation-time approximation.", "Our own correction for the longest sound waves, which phono3py's mesh samples poorly, gives 12% of the conductivity.", "The grains' walls are taken to scatter every phonon. The conductivity in grains includes 0.26 W/(m K) of tunnelling, which was calculated again with the walls' scattering added to the modes' widths. The values by axis within one grain include tunnelling.", "Tunnelling isn't calculated again for the mean values without four-phonon scattering and with one isotope of each element, but is held at 0.26 W/(m K).", "By the fitted force constants, the lowest optical mode at Γ is 63 cm⁻¹, moving the atoms mostly along c, with 91% of its kinetic energy on Ba; and the lowest mode of the waves that double the cell, at the zone-boundary point q = (0, 0, 1), is 50 cm⁻¹, moving the atoms mostly perpendicular to c, with 60% of its kinetic energy on Pr, 20% on S (17% on S2) and 10% on Zn. A mode can be low because its atoms are heavy, so these shares needn't show which atom is held most loosely.", "A separate calculation of its harmonic spectrum, by frozen waves, found no imaginary mode at its own wavevectors."]}, "run_times": {"this_property": ["Drawing of randomly displaced supercells: 2 s on 4 vCPUs (AMD EPYC).", "Our DFT code, r²SCAN single point, 70 runs: from 9 s (54 atoms, 4 k-points) to 52 s (90 atoms, 12 k-points) on 16 vCPUs (AMD EPYC), summing to 23 min.", "Our DFT code, r²SCAN DFPT permittivity and Born charges with their ground state (18 atoms, 32 k-points, 32-point k-mesh for the field's response in a reduced basis): 2.3 min on 16 vCPUs (AMD EPYC).", "phono3py and FourPhonon, phonon Boltzmann transport with three-phonon scattering and randomly sampled four-phonon processes, after a fit of force constants to given forces (18 atoms, 490 three-phonon q-points): 4.1 min on 16 vCPUs (AMD EPYC).", "Together these used 7.7 vCPU-hours."]}}